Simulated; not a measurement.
{"formula": "LaTeCl", "space_group": "P4/nmm", "property": "refractive index and optical absorption", "method": {"name": "r²SCAN with spin–orbit coupling, by independent particles, with the shift that would give HSE06's gap without the coupling, and without excitons, local fields or phonons", "program": "dft", "known_error": "In our tests it missed 15 measured gaps of compounds of Tl, Pb or Bi by 0.4 eV on average, mostly too low, and eight refractive indices were 4% too high."}, "notes": ["Each transition is smeared by 0.1 eV, which limits how well an onset is placed.", "r²SCAN misplaces the f levels of La, so the transitions from or to them are unreliable.", "The onsets share the error of HSE06's gap. In our tests on 150 semiconductors to which it gave 1 to 4 eV, HSE06 missed the measured gap by 0.3 eV on average, and was up to about 1 eV too narrow in ionic ones.", "The remaining notes are on the crystal's structure and ground state.", "With spin–orbit coupling a gap in r²SCAN+rVV10 is usually too narrow, so it needn't be nearer the real one than the gap without."], "caution": "Some of these results are doubtful; see the notes after them.", "values": {"refractive_index_at_long_wavelengths": 2.74, "electronic_permittivity": 7.49, "refractive_index_at_589_nm": 3.13, "refractive_index_at_589_nm_by_polarisation": {"across c": 3.24, "along c": 2.89}, "birefringence_at_long_wavelengths": 0.176, "birefringence_at_589_nm": 0.34, "abbe_number": null, "onset_of_direct_absorption_at_1_per_μm_eV": 1.64, "onset_above_band_gap_eV": 0.68, "onset_of_direct_absorption_at_10_per_μm_eV": 2.6, "direct_absorption_at_589_nm_per_μm": 2.7, "efficiency_of_an_ideal_solar_cell_0.5_μm_thick_by_direct_absorption_percent": 16.8}, "structure": {"origin_choice": 2, "cell": {"a": 4.535, "c": 8.274}, "sites": [["La", "2c", 0.25, 0.25, 0.241], ["Te", "2c", 0.25, 0.25, 0.6389], ["Cl", "2a", 0.75, 0.25, 0]], "relaxed_in": "r²SCAN+rVV10", "starting_structure": "a calculated one from the Materials Project"}, "ground_state": {"method": "r²SCAN+rVV10", "program": "dft", "energy_above_hull_meV_per_atom": 0, "magnetic_order": "none"}, "notes_on_the_results": {"notes": ["Every transition is moved up by 0.27 eV, which without the coupling would make the least direct gap 1.20 eV, as in HSE06. The coupling narrows r²SCAN's least direct gap by 0.24 eV, to 0.69 eV, which the shift makes 0.96 eV. It narrows r²SCAN's band gap by 0.24 eV, and the same change turns the 1.20 eV in HSE06 into 0.96 eV.", "Direct absorption that is under 1 per μm, but can still matter in a thick piece, begins at the least direct gap of 0.96 eV.", "Some polarisation reaches 1 per μm at 1.54 eV, and at 2.27 eV all of them do, a spread of 0.73 eV. By axis, it is first reached at 1.54 eV across c and 2.27 eV along c.", "Up to 8 eV, the mean ε₂, smoothed, has a peak of 11 at 5.3 eV.", "Light of 589 nm lies above the direct gap, so the index there is the real part of a complex one, which we haven't tested and which can change fast with the wavelength. The mean index rises by 0.3693 from 656 to 486 nm, for an Abbe number of 5.8, which doesn't count, since the crystal absorbs at or near those wavelengths.", "Sunlight (AM1.5G) offers 50.4 mA/cm² above the band gap of 0.96 eV, of which a film 500 nm thick on a mirror, with no reflection at its front, absorbs 27.9. With only the radiative loss of a perfect absorber with that gap, a film's efficiency would be 16.8%.", "Without the coupling, by the same functional and shift, absorption would reach 1 per μm at 1.76 eV, which is 0.56 eV above its band gap of 1.20 eV; the spread between polarisations would be 0.76 eV; at 589 nm the absorption would be 1.6 per μm and the index 3.06; a film's efficiency would be 18.9%.", "The remaining notes are on the crystal's structure and ground state.", "At its size, the gap in r²SCAN+rVV10 is typically 20 to 40% too narrow, by our tests, and can be under half the real one."]}, "run_times": {"this_property": ["r²SCAN single point, 2 runs (6 atoms): 6 s (75 k-points) and 10 s (216 k-points) on 4 vCPUs (AMD EPYC).", "r²SCAN single point with band energies, 2 runs (6 atoms, 128 k-points): 3 s (bands at 3 k-points) and 19 s (bands at 91 k-points) on 4 vCPUs (AMD EPYC).", "HSE06 single point (6 atoms, 108 k-points): 28 s on 16 vCPUs (AMD EPYC).", "r²SCAN+SOC single point with band energies (6 atoms, 100 k-points, with a search for the band edges): 30 s on 16 vCPUs (AMD EPYC).", "r²SCAN+SOC single point with independent-particle optics (6 atoms, 128 k-points, 3,456-point k-mesh for the optics, 110 empty bands): 5.6 min on 16 vCPUs (AMD EPYC).", "r²SCAN single point with independent-particle optics (6 atoms, 128 k-points, 3,456-point k-mesh for the optics, 55 empty bands): 26 s on 16 vCPUs (AMD EPYC).", "r²SCAN single point with independent-particle optics (6 atoms, 192 k-points, 55 empty bands): 1.8 min on 4 vCPUs (AMD EPYC).", "Together these used 2.0 vCPU-hours."]}}